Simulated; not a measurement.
{"formula": "MgPd5Ag2", "space_group": "I4/mmm", "property": "optical response and colour of a metal", "method": {"name": "r²SCAN", "program": "dft", "known_error": "In our tests on 21 metals, its reflectance near 633 nm missed the measured one by 4 percentage points in the median, but by 19 to 28 in copper, TiN and AuAl₂, and in an earlier test by 38 in VN."}, "notes": ["The spectrum is that of independent particles, without local fields or spin–orbit coupling. The free electrons' damping isn't calculated, but taken as 0.1 eV. The transitions between bands are smeared by 0.1 eV, and their lifetimes, which would smooth peaks and dips, are left out.", "A reflectance is a flat surface's at normal incidence, and the colour is that of its mirror reflection in daylight. They and ε are means over polarisations. The film is free-standing and has that mean ε, and the sunlight is AM1.5G. The sphere is far smaller than the wavelength, and a value for a range is a mean over photon energy.", "r²SCAN puts the filled d bands of Ag too high, so any transitions from them begin too low, in a true metal by some tenths of an eV.", "The lowest plasmon is taken as the first energy at which ε₁ rises through zero with an ε₂ under 2, or under 5 if that zero is sharp."], "values": {"unscreened_plasma_energy_of_free_electrons_eV": 4.91, "least_unscreened_plasma_energy_over_polarisations_eV": 4.31, "polarisation_of_plasmon_and_onset": "across c", "lowest_plasmon_eV": null, "interband_onset_eV": null, "reflectance_percent": {"450 nm": 56, "550 nm": 61, "633 nm": 63, "650 nm": 64}, "permittivity_at_633_nm": {"ε1": -8.9, "ε2": 17}, "interband_ε2": {"0.5 eV": 77, "0.75 eV": 51, "1 eV": 44, "1.25 eV": 33, "1.5 eV": 24, "2 eV": 16, "3 eV": 10, "5 eV": 4.5}, "plasmonic_quality_−ε1/ε2_at_633_nm": 0.52, "colour_CIELAB": {"L*": 82, "a*": 0, "b*": 4, "C*": 4}, "sunlight_absorbed_by_an_opaque_piece_percent": 33, "daylight_through_a_10_nm_film_percent": 27, "width_of_hyperbolic_range_eV": 0.0, "absorption_of_a_small_sphere_in_water_um2_per_um3": {"400 to 700 nm": 20, "700 to 1350 nm": 4.3}, "mean_interband_ε2_from_800_to_2500_nm": 43}, "structure": {"cell": {"a": 3.95, "c": 15.99}, "sites": [["Mg", "2a", 0, 0, 0], ["Pd", "2b", 0, 0, 0.5], ["Pd", "8g", 0, 0.5, 0.1216], ["Ag", "4e", 0, 0, 0.2498]], "relaxed_in": "r²SCAN", "starting_structure": "a calculated one from the Alexandria database"}, "ground_state": {"method": "r²SCAN", "program": "dft", "energy_above_hull_meV_per_atom": 7, "magnetic_order": "none"}, "notes_on_the_results": {"notes": ["The free electrons' plasma energy is 4.91 eV (5.2 across c and 4.3 along c). The plasmon is given for light polarised across c, where the crystal conducts best. That polarisation's ε₁ first rises through zero at 7.22 eV, but with an ε₂ of 2.2 that is too damped to count as a plasmon. With such a loss a zero counts only if its width is under a fifth of its energy, and this one's width is 6.67 eV. That polarisation has no plasmon up to 24 eV.", "For light polarised across c, the ε₂ of the transitions between bands is already over 1 at 0.3 eV, the lowest energy that is looked at, so no onset is given.", "The absorption of a small sphere of it in water has no strong, clear peak between 0.5 and 5 eV, but rises to 106 μm² per μm³ by 5 eV. The sphere's plasmon needs ε₁ near −3.5 and a small ε₂."]}, "run_times": {"this_property": ["r²SCAN single point with independent-particle optics (8 atoms, 512 k-points, 64 empty bands, k·p interpolation between the k-points): 21 min on 4 vCPUs (AMD EPYC)."]}}